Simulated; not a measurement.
{"formula": "Ba3Sr2Ag3", "space_group": "Cmcm", "property": "relaxed structure and formation energy", "method": {"name": "r²SCAN", "program": "dft", "known_error": "On alloys and other crystals with few anions or none in our tests, it missed measured formation enthalpies by 0.05 eV per atom and volumes by 1.5% on average. Its competing phases and elements may have used any of our builds. Put on one zero, their energies agreed within 0.13 meV per atom in nine of ten, but about one magnetic run in fifty ended in another state."}, "notes": ["A learned potential took the relaxation's first steps, and DFT finished it. No distortion of lower symmetry was looked for, except any that an order of spins or orbitals brings, so the crystal may be unstable against one.", "The hull is built from a list of measured and predicted phases of these elements, in the same method. Most of those were relaxed by a learned potential and then loosely by DFT, which in a few left the potential's cell as it was.", "In our tests the cohesive energies of 22 transition metals missed by 0.4 eV per atom on average, and a compound carries its elements' errors in proportion.", "The states at the Fermi level are averaged over about 0.1 eV.", "A label such as Ba1 counts that element's sites, in the structure's order.", "The formation energy is relative to bcc Ba, fcc Sr (ferromagnetic in r²SCAN, unlike the real metal; the moments lower that metal by about 8 meV per Sr atom) and fcc Ag.", "Our list of phases has no other structure of this formula, so none was compared."], "caution": "Some of these results are doubtful; see the notes after them.", "structure": {"cell": {"a": 4.838, "b": 15.183, "c": 17.457}, "sites": [["Ba", "4c", 0, 0.1588, 0.25], ["Ba", "8f", 0, 0.4501, 0.1221], ["Sr", "8f", 0, 0.2721, 0.5817], ["Ag", "4c", 0, 0.8382, 0.25], ["Ag", "8f", 0, 0.0888, 0.0316]], "relaxed_in": "r²SCAN", "before_relaxation": {"source": "a calculated one from the Alexandria database", "space_group": "Cmcm", "cell": {"a": 4.88, "b": 15.074, "c": 17.657}, "sites": [["Ba", "4c", 0, 0.1532, 0.25], ["Ba", "8f", 0, 0.4474, 0.121], ["Sr", "8f", 0, 0.2732, 0.5818], ["Ag", "4c", 0, 0.838, 0.25], ["Ag", "8f", 0, 0.0899, 0.0336]]}}, "values": {"formation_energy_eV_per_atom": -0.176, "energy_above_hull_meV_per_atom": 40, "cohesive_energy_eV_per_atom": 2.46, "band_gap_eV": 0.0, "states_at_fermi_level_per_eV_per_atom": 0.76, "unenhanced_sommerfeld_coefficient_mJ_per_K2_per_mol_of_atoms": 1.79, "density_g_per_cm3": 4.72, "volume_Å3_per_atom": 40.08, "magnetic_order": "ferromagnetic", "kind_of_order_is_decided_in_this_method": false, "net_moment_μB_per_formula_unit": 0.72, "dimensions_of_bonding": 3, "is_polar": false, "nearest_neighbours_Å": {"Ag–Ag": 2.91, "Sr–Ag": 3.33, "Ba–Ag": 3.58}, "neighbours": {"Ba1": "4 Ag (2 at 3.64 and 2 at 3.96 Å), 4 Sr at 3.95 Å and 4 Ba at 4.57 Å", "Ba2": "6 Ag (2 at 3.58, 2 at 3.66 and 2 at 3.70 Å), 4 Sr (2 at 4.21, 1 at 4.28 and 1 at 4.47 Å) and 4 Ba (1 at 4.46, 1 at 4.53 and 2 at 4.57 Å)", "Sr": "4 Ag (2 at 3.33, 1 at 3.38 and 1 at 3.42 Å), 2 Sr at 3.80 Å and 5 Ba (2 at 3.95, 2 at 4.21 and 1 at 4.28 Å)", "Ag1": "2 Sr at 3.38 Å and 6 Ba (2 at 3.64 and 4 at 3.70 Å)", "Ag2": "1 Ag at 2.91 Å, 3 Sr (2 at 3.33 and 1 at 3.42 Å) and 5 Ba (2 at 3.58, 2 at 3.66 and 1 at 3.96 Å)"}, "lowest_mixture_of_other_formulas": [{"formula": "SrAg", "space_group": "Pnma", "share_of_atoms": 0.433, "formation_energy_eV_per_atom": -0.29, "structure_is_from": "the Materials Project"}, {"formula": "BaAg", "space_group": "Pnma", "share_of_atoms": 0.317, "formation_energy_eV_per_atom": -0.267, "structure_is_from": "the Materials Project"}, {"formula": "Ba13Sr2", "space_group": "P-1", "share_of_atoms": 0.25, "formation_energy_eV_per_atom": -0.022, "structure_is_from": "Alexandria"}], "energy_above_that_mixture_meV_per_atom": 40}, "notes_on_the_results": {"notes": ["The magnetic order is undecided, since a rougher run with opposed spins, which are slight within the atomic spheres, ended near or below parallel spins and wasn't followed up. DFT often gives a metal weak moments that the real one lacks, so this one's may not be real."]}, "run_times": {"relaxation_and_ground_state": ["The learned potential PET-MAD, first guess at the structure, which DFT may not use (16 atoms): 18 s on 4 vCPUs (AMD EPYC).", "r²SCAN single point, 2 runs (16 atoms): 26 s (54 k-points, light settings) and 51 s (20 k-points, spin-polarised) on 4 vCPUs (Intel Xeon).", "r²SCAN single point, 8 runs (spin-polarised, light settings): from 16 s (16 atoms, 54 k-points) to 71 s (32 atoms, 48 k-points) on 16 vCPUs, summing to 4.8 min.", "r²SCAN relaxation, 4 runs (16 atoms): from 33 s (180 k-points, 2 steps) to 69 s (80 k-points, spin-polarised, 6 steps) on 16 vCPUs, summing to 3.6 min.", "r²SCAN single point with band energies (16 atoms, 180 k-points, bands at 90 k-points, spin-polarised): 81 s on 16 vCPUs (AMD EPYC).", "Together these used 2.7 vCPU-hours."]}}